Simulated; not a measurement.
{"formula": "BaAg2TiSe3S", "space_group": "P1", "property": "electric field gradients and quadrupole couplings", "method": {"name": "r²SCAN+rVV10", "program": "dft", "known_error": "In our tests on 74 crystals, 83 quadrupole couplings of various elements lay typically 10% from the measured ones, and within 25% four times in five, though small ones can be far off."}, "notes": ["The gradients are for atoms at rest. Vzz is the tensor's principal value of largest size. A coupling is the size of eQVzz/h, for the isotope's tabulated quadrupole moment Q (Stone, IAEA, INDC(NDS)-0833, 2021). A site's number counts its element's sites in the structure's order.", "The remaining notes are on the crystal's structure and ground state.", "r²SCAN+rVV10 puts Cu's and Ag's filled d levels too high, so such a compound's gap is typically 0.6 to 1.1 eV too narrow, and can close."], "caution": "Some of these results are doubtful; see the notes after them.", "values": {"sites": {"Ag1": {"Vzz_1e21_V_per_m2": -11.6, "asymmetry": 0.7}, "Ag2": {"Vzz_1e21_V_per_m2": -8.2, "asymmetry": 0.3}, "Ba": {"Vzz_1e21_V_per_m2": -3.68, "asymmetry": 0.9, "isotope": "137Ba", "quadrupole_coupling_size_MHz": 21.0, "highest_NQR_line_MHz": 11.8}, "Ti": {"Vzz_1e21_V_per_m2": 2.21, "asymmetry": 0.88, "Vzz_axis": "at 79° to its shortest bond (to S)", "isotope": "49Ti", "quadrupole_coupling_size_MHz": 13.2, "highest_NQR_line_MHz": 2.59}, "Se1": {"Vzz_1e21_V_per_m2": 11.4, "asymmetry": 0.35}, "Se2": {"Vzz_1e21_V_per_m2": 10.8, "asymmetry": 0.39}, "Se3": {"Vzz_1e21_V_per_m2": 13.2, "asymmetry": 0.07}, "S": {"Vzz_1e21_V_per_m2": 4.23, "asymmetry": 0.26, "isotope": "33S", "quadrupole_coupling_size_MHz": 7.09, "highest_NQR_line_MHz": 3.59}}}, "structure": {"cell": {"a": 6.347, "b": 6.48, "c": 6.613, "alpha": 100.71, "beta": 117.88, "gamma": 108.89}, "sites": [["Ag", "1a", 0, 0, 0], ["Ag", "1a", -0.0016, 0.2617, 0.3967], ["Ba", "1a", 0.4506, 0.6721, 0.1869], ["Ti", "1a", 0.5043, 0.1994, 0.7083], ["Se", "1a", 0.0937, 0.8531, 0.358], ["Se", "1a", 0.5107, 0.1739, 0.0706], ["Se", "1a", 0.5063, 0.5663, 0.6892], ["S", "1a", 0.8647, 0.2025, 0.7171]], "relaxed_in": "r²SCAN+rVV10", "starting_structure": "a calculated one from the Open Quantum Materials Database"}, "ground_state": {"method": "r²SCAN+rVV10", "program": "dft", "energy_above_hull_meV_per_atom": 47, "magnetic_order": "none"}, "notes_on_the_results": {"notes": ["Where the asymmetry is near 1, Vzz's sign and axis say little.", "The remaining notes are on the crystal's structure and ground state.", "The crystal's relaxation moved far from the starting structure."]}, "run_times": {"this_property": ["r²SCAN+rVV10 single point with electric field gradients (8 atoms, 6×6×6 k-mesh): 21 s on 16 vCPUs (AMD EPYC)."]}}